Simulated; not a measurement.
{"formula": "MnNi3Ga2", "space_group": "P4/mmm", "property": "magnetocrystalline anisotropy and orbital moments", "method": {"name": "r²SCAN with spin–orbit coupling, in the projected form, by second variation, summed by tetrahedra", "program": "dft", "known_error": "On 20 ferromagnetic metals in our tests, given their measured structures and orders, it had the measured easy direction for 16 and the anisotropy constant within a factor of two for 10, but another order can reverse its sign. r²SCAN has no unique form for spins that can tilt. On 60 random magnets with small cells, in the DFT code but with smearing, older PAW data and coarser k-meshes, the spin–orbit part in its multicollinear form, which we trust less, differed from the projected form's by a median of 21%, and had the other sign for 6. In the projected form, second variation came within 10% of self-consistent runs for 56 of the 58 of those that had both."}, "notes": ["These values belong to the calculated collinear order, which may well not be the real one, and another order would have others.", "The anisotropy is for 0 K, and includes the dipolar energy. We haven't tested the orbital moments against measurements.", "An element's sites are numbered as they come in the structure.", "The remaining notes are on the crystal's structure and ground state.", "r²SCAN can give a metal moments that are too large, or that the real one lacks, and can choose the wrong order."], "caution": "The crystal's structure or ground state is in some doubt; see the notes after the results.", "values": {"anisotropy_constant_MJ_per_m3": -0.5, "anisotropy_energy_meV_per_magnetic_atom": -0.22, "easy_plane_at_right_angles_to": "c", "direction_is_clear_of_the_k_point_error": true, "orbital_moments_μB": {"spins along c": {"Mn": 0.016, "Ni2": 0.027}, "spins along a": {"Mn": 0.013, "Ni2": 0.031}}}, "structure": {"cell": {"a": 2.935, "c": 8.4}, "sites": [["Mn", "1a", 0, 0, 0], ["Ni", "1d", 0.5, 0.5, 0.5], ["Ni", "2h", 0.5, 0.5, 0.1718], ["Ga", "2g", 0, 0, 0.3321]], "relaxed_in": "r²SCAN", "starting_structure": "a calculated one from the Alexandria database"}, "ground_state": {"method": "r²SCAN", "program": "dft", "energy_above_hull_meV_per_atom": 56, "magnetic_order": "antiferromagnetic", "kind_of_order_is_decided_in_this_method": false}, "notes_on_the_results": {"notes": ["In the calculated order, spins are parallel out to 8.30 Å, and opposed in all of the Mn–Mn pairs at 8.40 Å and in none at 8.81 Å. The real crystal's pattern can be another.", "Spin–orbit coupling is added to the collinear state by second variation. In r²SCAN the spin moments within atomic spheres are Mn ±3.75, Ni2 ±0.50 μB. The magnetic atoms are taken to be those of Mn.", "The spins lie in the plane at right angles to c. Along c they cost 0.224 meV per magnetic atom more, so K = −0.50 MJ/m³, to within about 0.02 from the k-points and how they are summed.", "In meV per magnetic atom, the energy along a less that along c is made of +0.040 from spin–orbit coupling in second variation with smearing, −0.001 from removing the smearing and −0.263 from the dipolar fields between the atoms (without a sample's shape). Half the change in each element's spin–orbit energy is Mn +0.010, Ni +0.009, Ga +0.020. That splits what two elements cause together equally between them, and would add up to the first part if second order were exact.", "Orbital moments are means over a site's atoms, projected on orthogonalised (Löwdin) atomic orbitals, in second variation, and positive where parallel to the atom's spin.", "The dipolar part is summed over the spin density of the run without spin–orbit coupling. It leaves out each atom's field on itself, taking an atom to be all the points that lie nearest to it.", "In its projected form, r²SCAN sees the spin density only along the direction that is being tested, so a tilt of the spins away from that direction has no exchange field.", "The finest k-mesh has 4,056 points. The directions' energies are summed on it by tetrahedra, which have no smearing but converge more slowly with the k-mesh. The density, the spin and orbital moments and the elements' shares have a Gaussian smearing of 0.1 eV. The PAW data and the cutoff, of 528 eV, are the defaults of the DFT code.", "The remaining notes are on the crystal's structure and ground state.", "Another structure of this formula, one from Alexandria in space group P-3m1, lies 33 meV per atom below the crystal.", "The magnetic order is undecided, since the lowest states are too close to rank with confidence."]}, "run_times": {"this_property": ["r²SCAN single point (12 atoms, 507 k-points, spin-polarised): 34 s on 4 vCPUs (Intel Xeon).", "NumPy and SciPy, dipolar sum over the spin density: 7 s on 4 vCPUs (Intel Xeon).", "r²SCAN single point with force-theorem magnetic anisotropy, continued from the converged state (12 atoms, 507 k-points, 4,056-point k-mesh for the non-self-consistent bands, spin-polarised): 6.0 min on 4 vCPUs (Intel Xeon).", "Together these used 27 vCPU-minutes."]}}